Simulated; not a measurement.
{"formula": "CdTeO4", "space_group": "P2/c", "property": "Bader charges", "method": {"name": "r²SCAN, with Bader's analysis of the density", "program": "our DFT code", "known_error": "In our tests on over 100 crystals, our DFT code's and VASP's mean charges of an element differed by 0.01 e in the median, and by about 0.3 e at most, in perchlorates, where our DFT code's match a calculation with all the electrons."}, "notes": ["A Bader charge is not an oxidation state: in a salt it's usually smaller, and in an alloy it also counts how the atoms share the space.", "Our own script averages the atoms' charges, and gives any maximum of the density on a bond between two like atoms of a non-metal or metalloid to those atoms.", "The values leave out spin–orbit coupling.", "The remaining notes are on the crystal's structure and ground state.", "The gap of an oxide of Zn, Cd, In or tetravalent Sn in r²SCAN is often half the real one."], "structure": {"cell": {"a": 5.055, "b": 5.862, "c": 5.186, "beta": 94.43}, "sites": [["Cd", "2e", 0, 0.1726, 0.25], ["Te", "2f", 0.5, 0.6577, 0.25], ["O", "4g", 0.2537, 0.1349, 0.612], ["O", "4g", 0.2969, 0.4044, 0.0555]], "relaxed_in": "r²SCAN", "starting_structure": "a calculated one, made by putting other elements into a structure from the Materials Project or the Crystallography Open Database and relaxing it with the learned potential PET-OMat"}, "values": {"mean_charges_e": {"Cd": 1.43, "Te": 3.38, "O": -1.2}, "mean_basin_volumes_Å3": {"Cd": 13.9, "Te": 9.0, "O": 13.4}}, "ground_state": {"method": "r²SCAN", "program": "our DFT code", "energy_above_hull_meV_per_atom": 12, "magnetic_order": "none"}, "notes_on_the_results": {"notes": ["The remaining notes are on the crystal's structure and ground state.", "The crystal lies 12 meV per atom above another structure of this formula, one built by analogy with a form of CaTeO₄, in space group Pbcn."]}, "run_times": {"this_property": ["Our DFT code, r²SCAN single point with Bader charges (12 atoms, 256 k-points): 39 s on 4 vCPUs (Intel Xeon)."]}}